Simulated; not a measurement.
{"formula": "CaTiO3", "space_group": "Pnma", "property": "core-level shift in X-ray photoemission", "of": {"line": "Ti 2p", "reference": "titanium, in space group 194"}, "method": {"name": "r²SCAN without spin–orbit coupling, with a core electron taken out of one atom in a supercell of 80 atoms, and the valence electrons relaxed (ΔSCF). Our own script subtracts the reference crystal's result", "program": "VASP 6.6.1, with our DFT code and pydefect 0.10.1 for a charged supercell's images", "known_error": "In our tests on 16 lines of oxides with a gap, 11 shifts were 0.4 to 1.5 eV above the measured ones, by 1.1 on average, and the others, which were Ti's and those of the narrow-gap Bi₂O₂Se, were up to 0.8 below them."}, "notes": ["The hole leaves the supercell charged. The screening part includes a correction of +0.38 eV for its periodic images, with the electrons' permittivity of 5.6 to 5.7 that our DFT code gives in r²SCAN.", "Counted from the valence band's top, as the known error's measurements of such crystals are too, a shift tells as much of that top as of the atom's charge. Counted from the Fermi level, as most spectra are, the line would lie higher by up to that top's real distance from the conduction band. The top is r²SCAN's, whose error differs between kinds of state, so a small shift between two crystals with unlike tops may be the functional's.", "A positive shift is a higher binding energy than the reference's. The initial-state part is from the level's depth in the ground state, and the screening part is positive where the hole is screened less well than in the reference. Satellites, vibrations and surfaces are left out.", "The level's depth is from the crystal's own cell, and the screening part from two runs of the supercell with the same settings, with the hole and without. There the hole's atom is a species of its own, and the others may have softer PAW files.", "The reference was calculated at its measured structure.", "The remaining notes are on the crystal's structure and ground state.", "The gap in r²SCAN is typically 20 to 30% too narrow, by our tests."], "structure": {"cell": {"a": 5.451, "b": 7.624, "c": 5.362}, "sites": [["Ca", "4c", 0.0419, 0.25, 0.4912], ["Ti", "4a", 0, 0, 0], ["O", "4c", 0.481, 0.25, 0.5768], ["O", "8d", 0.21, 0.5403, 0.7094]], "relaxed_in": "r²SCAN", "starting_structure": "a measured one from the Crystallography Open Database"}, "values": {"binding_energy_from_the_valence_band_top_eV": 455.05, "binding_energy_shift_eV": 1.25, "initial_state_part_eV": -0.51, "screening_part_eV": 1.76, "counted_from": "the valence band's top", "reference_counted_from": "the Fermi level"}, "ground_state": {"method": "r²SCAN", "program": "our DFT code", "energy_above_hull_meV_per_atom": 0, "magnetic_order": "none"}, "run_times": {"this_property": ["Our DFT code, r²SCAN DFPT permittivity and Born charges with their ground state (20 atoms, 90 k-points, 360-point k-mesh for the field's response in a reduced basis): 94 s on 16 vCPUs (AMD EPYC).", "pydefect, image-charge correction: 2 s on 4 vCPUs (AMD EPYC).", "Its runs, timed or not, include those on its reference."]}}